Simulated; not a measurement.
{"formula": "Ti6PtGa", "space_group": "Pm-3", "property": "orbital make-up of the electronic states", "method": {"name": "r²SCAN, with Löwdin's projections of the states", "program": "our DFT code", "known_error": "In our tests on 61 crystals, our DFT code and VASP agreed within 0.05 eV on a centre and 1 point on a share nine times in ten, but another choice of orbitals often changes a share by 10 to 60% of itself, and typically moves a centre by 0.1 eV, or by 0.3 for an early metal's d and 0.7 for a metal's p."}, "notes": ["Our DFT code projects the states on free atoms' orbitals, made orthogonal by Löwdin's method, and our own script averages over energy, so counts and shares are approximate.", "A shell's centre is the mean energy of the middle 80% of its filled states, over all its element's atoms, and its marks are the means around their 10% and 90% points. Its count includes its share of the bonds, so a formally empty shell has one too.", "Energies are from the Fermi level, and states are counted down to −12 eV, or −17 for Ti 3d, Ga 4s and Ga 4p. A shell may have gaps between its marks, so its centre is a mean and needn't be a level. Weight in a distant band can pull a mark far out, and the centre too.", "Densities of states are of both spins, and are converged to about 5%, except beside narrow peaks and in dips. Those at the Fermi level are averaged over about 0.1 eV, so beside a steep edge they take in its tail.", "The rest of the states lies in shells that aren't named, such as most elements' outer s, or in no orbital, as between the atoms. Most metals' empty p shells aren't projected on, so their neighbours' counts and shares take in part of that weight.", "These states are calculated without spin–orbit coupling, which would split Pt 5d."], "caution": "The crystal's structure or ground state is in some doubt; see the notes after the results.", "structure": {"cell": {"a": 5.04}, "sites": [["Ti", "6f", 0.2451, 0, 0.5], ["Pt", "1a", 0, 0, 0], ["Ga", "1b", 0.5, 0.5, 0.5]], "relaxed_in": "r²SCAN", "starting_structure": "a calculated one from the Open Quantum Materials Database"}, "values": {"filled_shells": {"Ti 3d": {"electrons_per_atom": 2.9, "centre_eV": -1.17, "lower_mark_eV": -3.8, "upper_mark_eV": -0.2}, "Pt 5d": {"electrons_per_atom": 8.8, "centre_eV": -4.09, "lower_mark_eV": -4.5, "upper_mark_eV": -2.7}, "Ga 4s": {"electrons_per_atom": 1.2, "centre_eV": -6.92, "lower_mark_eV": -7.7, "upper_mark_eV": -4.0}, "Ga 4p": {"electrons_per_atom": 2.8, "centre_eV": -2.42, "lower_mark_eV": -4.3, "upper_mark_eV": -0.9}}, "states_at_the_fermi_level_per_eV_per_atom": 1.07, "mean_states_per_eV_per_atom_in_ranges_from_the_fermi_level": {"−1.5 to 0 eV": 1.29, "−0.3 to 0 eV": 1.46, "0 to 0.3 eV": 0.85, "0 to 1.5 eV": 1.01}, "shares_at_the_fermi_level_percent": {"Ti 3d": 86, "Ga 4p": 2, "Pt 5d": 2, "the rest": 9}, "states_at_the_fermi_level_per_eV_per_atom_of_its_element": {"Ti 3d": 1.23, "Pt 5d": 0.19, "Ga 4s": 0.027, "Ga 4p": 0.19}}, "ground_state": {"method": "r²SCAN", "program": "our DFT code", "energy_above_hull_meV_per_atom": 10, "magnetic_order": "ferromagnetic", "kind_of_order_is_decided_in_this_method": false}, "notes_on_the_results": {"notes": ["Within 1.5 eV of the Fermi level the density of states, per eV and atom and averaged over about 0.1 eV, is highest (1.67) at −0.30 eV. It stays above half of that from −1.53 to +0.18 eV, which reaches beyond those 1.5 eV. Within 1.5 eV of the Fermi level it is lowest (0.58) at +0.35 eV.", "The remaining notes are on the crystal's structure and ground state.", "The magnetic order is undecided, since the lowest states are too close to rank with confidence. DFT often gives a metal weak moments that the real one lacks, so this one's may not be real."]}, "run_times": {"this_property": ["Our DFT code, r²SCAN single point with density of states, 2 runs (8 atoms, 13×13×13 k-mesh for the density of states, spin-polarised): 20 s (7×7×7 k-mesh) and 40 s (11×11×11 k-mesh) on 16 vCPUs (AMD EPYC)."]}}